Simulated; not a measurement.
{"formula": "Ti2Fe2IrPdAl2", "space_group": "P-4m2", "property": "plasma frequency and Fermi velocity", "method": {"name": "r²SCAN", "program": "The DFT code and BoltzTraP2 26.3.1", "known_error": "In our tests on 28 metals, its plasma frequencies missed the measured ones by 13% in the median and were mostly too high, most of all in the magnets Fe and FeSn, at 1.7 and 2.6 times the measured."}, "notes": ["BoltzTraP2 interpolated the bands from 432 irreducible k-points. The sums over the Fermi surface are at 300 K, without spin–orbit coupling. The plasma frequency is Drude's, unscreened. All electrons are taken to have one mean free path λ, which isn't calculated. Correlations that make electrons heavier are left out.", "These are the figures of the magnetic order that is given, and can change much with that order.", "The remaining notes are on the crystal's structure and ground state.", "r²SCAN puts the magnetic metals Cr, Fe and Co too low in energy beside many of their compounds, so one that has been made can seem unstable, most of all where that element is among its competing phases.", "r²SCAN can give a metal moments that are too large, or that the real one lacks, and can choose the wrong order."], "caution": "The crystal's structure or ground state is in some doubt; see the notes after the results.", "values": {"plasma_frequency_eV": 2.74, "rms_fermi_velocity_1e5_m_per_s": 3.39, "resistivity_times_mean_free_path_1e-16_ohm_m2": 24.0, "lowest_plasma_frequency_eV": 2.69, "highest_plasma_frequency_eV": 2.76, "resistivity_times_mean_free_path_along_best_axis_1e-16_ohm_m2": 23.7, "resistivity_times_mean_free_path_along_worst_axis_1e-16_ohm_m2": 24.6}, "structure": {"cell": {"a": 4.239, "c": 6.007}, "sites": [["Ti", "2g", 0, 0.5, 0.2453], ["Fe", "1a", 0, 0, 0], ["Fe", "1c", 0.5, 0.5, 0.5], ["Ir", "1b", 0.5, 0.5, 0], ["Pd", "1d", 0, 0, 0.5], ["Al", "2g", 0, 0.5, 0.7497]], "relaxed_in": "r²SCAN", "starting_structure": "a calculated one from the Open Quantum Materials Database"}, "ground_state": {"method": "r²SCAN", "program": "dft", "energy_above_hull_meV_per_atom": 46, "magnetic_order": "antiferromagnetic"}, "notes_on_the_results": {"notes": ["The plasma frequency is 2.76 eV in the ab plane and 2.69 along c, with a root mean square of 2.74. On their own k-mesh, these sums have 0.34 states per eV and atom at the Fermi level.", "The resistivity times λ is 23.7 × 10⁻¹⁶ Ω m² in the ab plane and 24.6 along c, with a harmonic mean of 24.0.", "The remaining notes are on the crystal's structure and ground state.", "In its magnetic order, a distortion strains the crystal by up to 0.2%, which is averaged out in the structure that is given."]}, "run_times": {"this_property": ["r²SCAN single point with band energies, 5 runs (16 atoms, 392 k-points, spin-polarised): from 70 s (bands at 75 k-points) to 2.6 min (bands at 320 k-points) on 16 vCPUs (AMD EPYC), summing to 9.1 min.", "BoltzTraP2, band interpolation and Boltzmann transport, 3 runs (16 atoms, 20 bands): from 6 s (75 irreducible k-points) to 9 s (432 irreducible k-points) on 4 vCPUs (AMD EPYC), summing to 21 s.", "Together these used 2.5 vCPU-hours."]}}